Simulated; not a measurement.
{"formula": "CoW(PO4)2", "space_group": "P2_1/m", "property": "magnetic ordering temperature, exchange couplings and magnons", "method": {"name": "r²SCAN+U (U = 2.3 eV on Co and 3 eV on W) fit to collinear orders' energies, with a classical Monte Carlo", "program": "The DFT code and UppASD 6.0.2", "known_error": "On oxides and fluorides with a U it was mostly too low, and came within a quarter of the measured ordering temperature for 7 of 9 in our first test but only 1 of 11 in a second, where it gave 0.1 to 2 times the measured one, and it was far too high for a ferromagnetic iodide."}, "notes": ["The couplings are from the energies of collinear orders, with the relaxed crystal held. 24 runs were made, in cells of up to 48 atoms. The k-meshes have 16 to 36 points.", "The magnons are from linear spin-wave theory without anisotropy.", "The Curie–Weiss temperature is much rougher than an ordering temperature, and can have the wrong sign where couplings compete.", "A coupling's neighbours are the number of such pairs that an atom of its first site has, on average.", "With a U the couplings and magnons may still be too strong. Classical spins order too low, which can hide that in the temperature.", "The values leave out spin–orbit coupling.", "The remaining notes are on the crystal's structure and ground state.", "The gap in r²SCAN+U may be too narrow, but a U on Mo or W can also open a gap in a crystal that is really a metal.", "The magnetic orders were compared without spin–orbit coupling, which is strong on W, and can change which is lowest.", "r²SCAN+U can choose the wrong magnetic order, or give one to a crystal that really has none."], "caution": "The crystal's structure or ground state is in some doubt; see the notes after the results.", "structure": {"cell": {"a": 4.842, "b": 5.881, "c": 9.991, "beta": 91.99}, "sites": [["Co", "2e", 0.0782, 0.25, 0.2173], ["W", "2e", 0.4293, 0.25, 0.7203], ["P", "2e", 0.6076, 0.25, 0.4113], ["P", "2e", 0.8722, 0.25, 0.9103], ["O", "2e", 0.1766, 0.25, 0.8807], ["O", "2e", 0.3004, 0.25, 0.3887], ["O", "2e", 0.692, 0.25, 0.5588], ["O", "2e", 0.8283, 0.25, 0.0576], ["O", "4f", 0.2536, 0.5434, 0.6626], ["O", "4f", 0.2855, 0.5514, 0.1668]], "relaxed_in": "r²SCAN+U (U = 2.3 eV on Co and 3 eV on W)", "starting_structure": "a calculated one from the Materials Project"}, "values": {"neel_temperature_K": 38, "mean_field_temperature_K": 65, "curie_weiss_temperature_K": -75, "model_keeps_the_order": true, "magnon_bandwidth_meV": 19, "fastest_magnon_speed_km_per_s": 4.1, "slowest_magnon_speed_km_per_s": 1.9, "mean_spins_with_what_they_induce_μB": {"Co": 3.0, "W": 2.0}, "chief_couplings": [{"pair": "Co–W", "distance_Å": 3.82, "neighbours": 2, "spins": "opposed", "J_meV": -2.46}, {"pair": "Co–W", "distance_Å": 3.9, "neighbours": 2, "spins": "opposed", "J_meV": -5.35}, {"pair": "Co–W", "distance_Å": 5.25, "neighbours": 1, "spins": "parallel", "J_meV": 0.18}, {"pair": "Co–W", "distance_Å": 5.3, "neighbours": 1, "spins": "parallel", "J_meV": -0.2}, {"pair": "Co–W", "distance_Å": 5.78, "neighbours": 1, "spins": "parallel", "J_meV": -0.23}, {"pair": "Co–W", "distance_Å": 6.02, "neighbours": 1, "spins": "parallel", "J_meV": -0.41}, {"pair": "Co–Co", "distance_Å": 4.84, "neighbours": 2, "spins": "parallel", "J_meV": -0.07}, {"pair": "Co–Co", "distance_Å": 5.28, "neighbours": 2, "spins": "opposed", "J_meV": -0.66}, {"pair": "Co–Co", "distance_Å": 5.88, "neighbours": 2, "spins": "parallel", "J_meV": -1.21}, {"pair": "Co–Co", "distance_Å": 6.74, "neighbours": 2, "spins": "opposed", "J_meV": -0.02}, {"pair": "W–W", "distance_Å": 4.84, "neighbours": 2, "spins": "parallel", "J_meV": 0.17}, {"pair": "W–W", "distance_Å": 5.36, "neighbours": 2, "spins": "opposed", "J_meV": -2.28}, {"pair": "W–W", "distance_Å": 5.88, "neighbours": 2, "spins": "parallel", "J_meV": -0.41}, {"pair": "W–W", "distance_Å": 6.33, "neighbours": 2, "spins": "opposed", "J_meV": -0.08}]}, "ground_state": {"method": "r²SCAN+U", "program": "dft", "energy_above_hull_meV_per_atom": 56, "magnetic_order": "antiferromagnetic"}, "notes_on_the_results": {"notes": ["They are fitted to E = −Σ J e·e over pairs of unit vectors, so a positive J favours parallel spins. There are 16 couplings, out to 6.7 Å, which take in those of longer bonds. Of the couplings, 2 are too small to tell from none, and taken as none. The fit misses the energies by 0.01 meV per spin, where those energies span 19 meV per spin.", "All of one atom's couplings add up to: Co +13.8, W +19.2 meV. In such a sum each counts as positive where it favours this order. In the model, parallel spins lie 19 meV per spin above this order, with the structure held.", "In the model this order is stable against every small turn, so no spiral, canting or other order lies lower.", "With the same couplings, quantum spins that all had one S would have mean-field and Curie–Weiss temperatures (S + 1)/S times as large as these classical ones. But the model's moments differ in size, and if the real spins do too, no such factor holds.", "The remaining notes are on the crystal's structure and ground state.", "The lowest calculated mixture of competing phases rests on the fitted energy of W, with which that metal's compounds are usually off by 0.1 eV for each of its atoms, and seldom by over 0.3. Alloys and other metal-rich compounds of W are left out in r²SCAN+U, and one of them might lower the mixture."]}, "run_times": {"this_property": ["r²SCAN+U single point, 5 runs (24 atoms, 36 k-points, spin-polarised): 27 to 47 s each on 4 vCPUs (AMD EPYC), summing to 3.1 min.", "r²SCAN+U single point, 19 runs (48 atoms, spin-polarised): from 13 s (16 k-points) to 46 s (18 k-points) on 16 vCPUs (AMD EPYC), summing to 7.1 min.", "UppASD, classical Heisenberg Monte Carlo temperature scan with the model's ground state and spin waves (4 spins and 32 couplings per cell, supercells of some thousands of spins): 23 s on 16 vCPUs (AMD EPYC).", "Together these used 2.2 vCPU-hours."]}}